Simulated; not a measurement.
{"title": "In in place of Si, by its depth in Si(001)-2×1, with its top layer of Sb", "sort": "surface segregation", "process": "epitaxy on Si from the vapour, or its doping, pretreatment or contamination", "equation": "In (deep) + Si (shallow) → In (shallow) + Si (deep)", "surface": "Si(001)-2×1, with its top layer of Sb: rows of dimers, eight to a cell. It is clean.", "series": [{"series": "surface segregation, as the dopant changes (crystal: Si; face: (001)-2×1; cover: none; top layers: with its top layer of Sb; where the dopant replaces only Si, whose outermost layer is the buried second one)", "what_changes": "the dopant", "here": "In"}, {"series": "surface segregation, as the top layers change (dopant: In; crystal: Si; face: (001)-2×1; cover: none)", "what_changes": "the top layers", "here": "with its top layer of Sb, where the dopant replaces only Si, whose outermost layer is the buried second one"}], "method": {"slab": "The slab has 14 atomic layers, and was built at the bulk's r²SCAN+rVV10 lattice constants. Its lowest two layers are held, as is the underside's ending of H. The top's reconstruction and cover were chosen, and weren't tested against others. The dopant was relaxed from the lattice's sites. No other form, such as an interstitial, was searched for. For this record DFT relaxed all but the 64 held atoms of the slab's 256 (InSi₂₀₇Sb₁₆H₃₂), in a periodic cell of 15.37 by 15.37 Å at 90° (2.36 nm²) that is 32.5 Å high.", "dft": "Plane-wave PAW DFT in our DFT code, with a cutoff of 510 eV (around which the plane waves fade out), the single k-point (0.25, 0.25), Gaussian smearing of 0.02 eV and a dipole correction. Structures were converged on r²SCAN+rVV10's own forces, to 0.03 eV/Å unless a doubt says otherwise, by our optimiser, in which a learned potential only chooses the next point. Each energy is then a single point with a search for lower electronic states, magnetic ones included. The values in HSE06-D3(BJ), rev-vdW-DF2 and RPBE are such single points on r²SCAN+rVV10's structures, and not those methods' own minima or saddles. RPBE has no dispersion term, so can put a state that dispersion binds, as it does a large adsorbed molecule, far too high.", "search": "Each slab was relaxed by DFT from the built lattice, with no search for rebuilt forms, so a lower form may exist.", "warnings": "The optimiser's points go through the program's interface for dynamics, which can warn of a trajectory's energy whenever the search jumps to an unrelated structure. A real change of electronic state at a given structure shows against its single point, and is then listed as a doubt."}, "known_errors": ["This sort of step missed our check against measurements. Against 6 measured segregation enthalpies on Si(001) and Ge(001), r²SCAN+rVV10 was off by 0.29 eV on average (53% of their mean size), and too low in 4. On the same structures the error was 0.30 eV (53%) in HSE06-D3(BJ), 0.26 eV (47%) in rev-vdW-DF2, 0.28 eV (51%) in RPBE. Of 9 differences over 0.3 eV between those cases, r²SCAN+rVV10 had the right sign in 8, and was off by 0.39 eV (72%) on average. The references are all one laboratory's, from growth that may not have reached equilibrium, and no compound was checked.", "On our structures, mostly of non-metals, VASP's single points repeated 133 of r²SCAN+rVV10's barriers to 0.008 eV on average (1% of their mean size), and 159 reaction energies to 0.012 eV (1%). A finer k-mesh moved such values by under 0.01 eV on average (under 1%), and by 0.17 eV at most.", "Segregation energies can depend more on the k-mesh than that average, where the dopant gives a carrier. A dopant can also give its carrier to the surface's own states, and its energy then needn't have levelled off by the deep reference's layer.", "Energies are electronic ones, extrapolated to no smearing, with no zero-point, thermal or entropy terms and no spin–orbit coupling. They hold for this slab and coverage, and the slab's size wasn't varied for this case."], "doubts": ["Some of these results are doubtful; see the notes after them."], "values": [{"quantity": "segregation energy to the second atomic layer", "definition": "The neutral slab's energy with the In atom there, less that with it in the ninth atomic layer, so it's negative where the shallower site is favoured. There is one In atom to 236 Å² of the face, so neither state is the dilute bulk's.", "eV": {"r²SCAN+rVV10": -0.75, "HSE06-D3(BJ)": -0.77, "rev-vdW-DF2": -0.78, "RPBE": -0.84}, "agreement": "The slab's 3 methods with dispersion agree on the sign, and span 0.03 eV, or 4% of r²SCAN+rVV10's value. RPBE, without dispersion, has the same sign as r²SCAN+rVV10."}, {"quantity": "segregation energy to the third atomic layer (between the dimer rows)", "definition": "As for the value before, at this site.", "eV": {"r²SCAN+rVV10": -0.5, "HSE06-D3(BJ)": -0.48, "rev-vdW-DF2": -0.5, "RPBE": -0.55}, "agreement": "The slab's 3 methods with dispersion agree on the sign, and span 0.02 eV, or 4% of r²SCAN+rVV10's value. RPBE, without dispersion, has the same sign as r²SCAN+rVV10."}, {"quantity": "segregation energy to the third atomic layer (under a dimer row)", "definition": "As for the value before, at this site.", "eV": {"r²SCAN+rVV10": 0.08, "HSE06-D3(BJ)": 0.06, "rev-vdW-DF2": 0.09, "RPBE": 0.09}, "agreement": "The slab's 3 methods with dispersion agree on the sign, and span 0.03 eV. RPBE, without dispersion, has the same sign as r²SCAN+rVV10."}, {"quantity": "segregation energy to the fourth atomic layer (between the dimer rows)", "definition": "As for the value before, at this site.", "eV": {"r²SCAN+rVV10": -0.32, "HSE06-D3(BJ)": -0.29, "rev-vdW-DF2": -0.33, "RPBE": -0.37}, "agreement": "The slab's 3 methods with dispersion agree on the sign, and span 0.04 eV, or 13% of r²SCAN+rVV10's value. RPBE, without dispersion, has the same sign as r²SCAN+rVV10."}, {"quantity": "segregation energy to the fourth atomic layer (under a dimer row)", "definition": "As for the value before, at this site.", "eV": {"r²SCAN+rVV10": 0.15, "HSE06-D3(BJ)": 0.12, "rev-vdW-DF2": 0.14, "RPBE": 0.15}, "agreement": "The slab's 3 methods with dispersion agree on the sign, and span 0.03 eV, or 20% of r²SCAN+rVV10's value. RPBE, without dispersion, has the same sign as r²SCAN+rVV10."}, {"quantity": "segregation energy to the sixth atomic layer", "definition": "As for the value before, at this site.", "eV": {"r²SCAN+rVV10": -0.04, "HSE06-D3(BJ)": -0.05, "rev-vdW-DF2": -0.04, "RPBE": -0.04}, "agreement": "The slab's 3 methods with dispersion agree on the sign, and span 0.01 eV. RPBE, without dispersion, has the same sign as r²SCAN+rVV10."}], "notes": ["HSE06-D3(BJ)'s values are less sure, since the program warned of the state “In in the second atomic layer”, the state “In in the third atomic layer (between the dimer rows)” and the state “In in the fourth atomic layer (between the dimer rows)” (gap may close).", "rev-vdW-DF2's values are less sure, since the program warned of the state “In in the third atomic layer (under a dimer row)” (unconfirmed state).", "RPBE's values are less sure, since the program warned of the state “In in the third atomic layer (under a dimer row)” (unconfirmed state)."], "states": {"about": "All of these are r²SCAN+rVV10's, unless a key names another method. An atom's number is its place in the cell, and a bonded neighbour is any atom within about 1.3 times the sum of the covalent radii, which at a saddle can be a mere contact. Bader's charges are left out where their basins were doubtful, and on a slab with covalent bonds between like atoms, where their signs can mislead. Löwdin's are on another scale, and are too positive by the electrons that their orbitals miss, as their mean shows. Atoms' moments are Hirshfeld's. A slab's gap and edges are those of the whole thin slab at its k-points, surface states and underside included, so they aren't the material's own. Those points omit Γ, so they can overstate even the slab's gap, and serve only to compare states. The dipole is the whole cell's, and is positive where its positive end is on top.", "each": [{"state": "In in the second atomic layer", "formula": "InSi₂₀₇Sb₁₆H₃₂", "forms_relaxed_by_dft": 4, "bonded_neighbours_Å": {"In23": "Si38 2.54, Si39 2.54, Sb7 2.85, Sb11 2.86"}, "loewdin_charges_e": {"In23": -0.01, "mean of all atoms": 0.04}, "moments_muB": {"cell": 1.0, "Sb7": 0.21, "Sb11": 0.21}, "gap_eV": {"r²SCAN+rVV10": 0.28, "HSE06-D3(BJ)": 0.56}, "band_edges_from_the_vacuum_eV": {"r²SCAN+rVV10": {"highest_filled": -5.24, "lowest_empty": -4.96}, "HSE06-D3(BJ)": {"highest_filled": -5.43, "lowest_empty": -4.86}}, "dipole_e_Å": -0.15, "positions_Å": "Sb7 8.36 3.66 25.25; Sb11 8.36 7.87 25.25; In23 7.72 5.76 23.43; Si38 5.61 5.77 22.02; Si39 9.66 5.77 21.79"}, {"state": "In in the third atomic layer (between the dimer rows)", "formula": "InSi₂₀₇Sb₁₆H₃₂", "forms_relaxed_by_dft": 2, "bonded_neighbours_Å": {"In38": "Si22 2.53, Si23 2.53, Si58 2.61, Si54 2.62"}, "loewdin_charges_e": {"In38": -0.01, "mean of all atoms": 0.04}, "moments_muB": {"cell": 1.0, "Si54": 0.12, "Si58": 0.11}, "gap_eV": {"r²SCAN+rVV10": 0.16, "HSE06-D3(BJ)": 0.38}, "band_edges_from_the_vacuum_eV": {"r²SCAN+rVV10": {"highest_filled": -5.3, "lowest_empty": -5.13}, "HSE06-D3(BJ)": {"highest_filled": -5.51, "lowest_empty": -5.12}}, "dipole_e_Å": -0.28, "positions_Å": "Si22 3.55 5.76 23.46; Si23 7.98 5.76 23.46; In38 5.77 5.77 22.25; Si54 5.77 3.77 20.56; Si58 5.77 7.76 20.56"}, {"state": "In in the third atomic layer (under a dimer row)", "formula": "InSi₂₀₇Sb₁₆H₃₂", "forms_relaxed_by_dft": 2, "bonded_neighbours_Å": {"In39": "Si59 2.52, Si55 2.53, Si24 2.55, Si23 2.56"}, "loewdin_charges_e": {"In39": -0.01, "mean of all atoms": 0.04}, "moments_muB": {"cell": 1.0, "In39": 0.13}, "gap_eV": {"r²SCAN+rVV10": 0.21, "HSE06-D3(BJ)": 0.44}, "band_edges_from_the_vacuum_eV": {"r²SCAN+rVV10": {"highest_filled": -5.11, "lowest_empty": -4.9}, "HSE06-D3(BJ)": {"highest_filled": -5.28, "lowest_empty": -4.84}}, "dipole_e_Å": -0.17, "positions_Å": "Si23 7.60 5.75 23.43; Si24 11.62 5.75 23.44; In39 9.62 5.77 21.86; Si55 9.61 3.69 20.43; Si59 9.61 7.83 20.42"}, {"state": "In in the fourth atomic layer (between the dimer rows)", "formula": "InSi₂₀₇Sb₁₆H₃₂", "forms_relaxed_by_dft": 2, "bonded_neighbours_Å": {"In58": "Si74 2.53, Si75 2.53, Si42 2.59, Si38 2.59"}, "loewdin_charges_e": {"In58": -0.01, "mean of all atoms": 0.04}, "moments_muB": {"cell": 1.0}, "gap_eV": {"r²SCAN+rVV10": 0.13, "HSE06-D3(BJ)": 0.33}, "band_edges_from_the_vacuum_eV": {"r²SCAN+rVV10": {"highest_filled": -5.21, "lowest_empty": -5.08}, "HSE06-D3(BJ)": {"highest_filled": -5.4, "lowest_empty": -5.07}}, "dipole_e_Å": -0.14, "positions_Å": "Si38 5.77 5.62 22.25; Si42 5.76 9.75 22.25; In58 5.77 7.69 20.68; Si74 3.77 7.69 19.13; Si75 7.76 7.68 19.13"}, {"state": "In in the fourth atomic layer (under a dimer row)", "formula": "InSi₂₀₇Sb₁₆H₃₂", "forms_relaxed_by_dft": 2, "bonded_neighbours_Å": {"In59": "Si43 2.50, Si76 2.51, Si75 2.53, Si39 2.53"}, "loewdin_charges_e": {"In59": -0.03, "mean of all atoms": 0.04}, "moments_muB": {"cell": 1.0, "In59": 0.12}, "gap_eV": {"r²SCAN+rVV10": 0.15, "HSE06-D3(BJ)": 0.36}, "band_edges_from_the_vacuum_eV": {"r²SCAN+rVV10": {"highest_filled": -5.18, "lowest_empty": -5.03}, "HSE06-D3(BJ)": {"highest_filled": -5.37, "lowest_empty": -5.01}}, "dipole_e_Å": -0.22, "positions_Å": "Si39 9.58 5.60 21.87; Si43 9.60 9.78 21.88; In59 9.62 7.71 20.47; Si75 7.47 7.67 19.15; Si76 11.74 7.68 19.13"}, {"state": "In in the sixth atomic layer", "formula": "InSi₂₀₇Sb₁₆H₃₂", "forms_relaxed_by_dft": 2, "bonded_neighbours_Å": {"In87": "Si71 2.51, Si103 2.52, Si75 2.52, Si102 2.59"}, "loewdin_charges_e": {"In87": -0.02, "mean of all atoms": 0.04}, "moments_muB": {"cell": 1.0, "Si102": 0.15, "In87": 0.11}, "gap_eV": {"r²SCAN+rVV10": 0.16, "HSE06-D3(BJ)": 0.38}, "band_edges_from_the_vacuum_eV": {"r²SCAN+rVV10": {"highest_filled": -5.23, "lowest_empty": -5.07}, "HSE06-D3(BJ)": {"highest_filled": -5.44, "lowest_empty": -5.07}}, "dipole_e_Å": -0.25, "positions_Å": "Si71 7.59 3.69 19.31; Si75 7.58 7.84 19.30; In87 7.68 5.76 17.88; Si102 5.59 5.77 16.36; Si103 9.72 5.76 16.40"}, {"state": "In in the ninth atomic layer", "formula": "InSi₂₀₇Sb₁₆H₃₂", "forms_relaxed_by_dft": 2, "bonded_neighbours_Å": {"In139": "Si123 2.51, Si151 2.51, Si155 2.53, Si122 2.57"}, "loewdin_charges_e": {"In139": -0.03, "mean of all atoms": 0.04}, "moments_muB": {"cell": 1.0, "Si122": 0.13}, "gap_eV": {"r²SCAN+rVV10": 0.13, "HSE06-D3(BJ)": 0.33}, "band_edges_from_the_vacuum_eV": {"r²SCAN+rVV10": {"highest_filled": -5.18, "lowest_empty": -5.05}, "HSE06-D3(BJ)": {"highest_filled": -5.39, "lowest_empty": -5.06}}, "dipole_e_Å": -0.13, "positions_Å": "Si122 5.61 7.71 15.21; Si123 9.76 7.70 15.28; In139 7.75 7.68 13.78; Si151 7.68 5.64 12.33; Si155 7.67 9.76 12.33"}]}, "notes_on_the_results": {"doubts": ["As DFT relaxed the state “In in the third atomic layer (under a dimer row)”, Sb8–In39 and Sb11–In39 parted."]}, "run_times": ["a run of our DFT code that needed more memory, 16 runs (256 atoms): 413 to 2,186 s each on 16 vCPUs (AMD EPYC, Intel Xeon).", "r²SCAN+rVV10 relaxation in our DFT code, with the learned potential PET-MAD choosing the steps, 16 runs (256 atoms): 484 to 2,737 s each on 32 vCPUs (AMD EPYC, Intel Xeon).", "r²SCAN+rVV10 single point in our DFT code, with a search for lower electronic states, 16 runs (256 atoms): 304 to 1,659 s each on 16 vCPUs (AMD EPYC, Intel Xeon).", "rev-vdW-DF2 single point in our DFT code, with a search for lower electronic states, 7 runs (256 atoms): 391 to 1,933 s each on 16 vCPUs (AMD EPYC, Intel Xeon).", "RPBE single point in our DFT code, with a search for lower electronic states, 7 runs (256 atoms): 406 to 2,003 s each on 16 vCPUs (AMD EPYC, Intel Xeon, Intel Xeon 6975P-C).", "HSE06-D3(BJ) single point in our DFT code, with a search for lower electronic states, 7 runs (256 atoms): 39 to 56 s each on one H100."]}